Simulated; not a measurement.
{"formula": "C26H20N4O18Tb2", "space_group": "P-1", "property": "relaxed structure and formation energy", "method": {"name": "r²SCAN+rVV10", "program": "our DFT code", "known_error": "On molecular and organic crystals with hydrogen in our tests, none with a Hubbard U, it put 14 formation energies 0.1 eV per atom below their measured enthalpies, and made volumes 5% too small, on average. Its competing phases and elements may have used any of our builds. Put on one zero, their energies agreed within 0.13 meV per atom in nine of ten, but about one magnetic run in fifty ended in another state."}, "notes": ["The hull is built from a list of measured and predicted phases of these elements, in the same method. Most of those were relaxed by a learned potential and then loosely by DFT, which in a few left the potential's cell as it was.", "The formation energy leaves out zero-point energy, which matters with so much hydrogen.", "An organic compound can lie far above the hull and still keep, since its bonds change only over high barriers.", "The groups are judged by their atoms' distances, and leave out bonds to metals.", "A label such as N1 counts that element's sites, in the structure's order.", "Our list of phases has no other structure of this formula, so none was compared.", "Tb is calculated as trivalent, with its 4f electrons held in the core, so their moment and levels are left out. Its PAW file is pslibrary's, regenerated with an added f projector that was set by agreement with VASP.", "Holding 4f in the core leaves false steps in formation energy from one lanthanide to the next. In our tests against measurement, and relative to La₂O₃, the sesquioxides in plain r²SCAN are bound too weakly by 0.4 eV for each Pr, 0.25 for Nd and 0.1 for Sm, and too strongly by up to 0.1 for Tb to Er and 0.2 for Tm. Gd's and Lu's, with 4f in the valence, are 0.15 and 0.2 too weak on that scale. The steps are smaller in alloys. The energy above the hull mostly cancels these steps. A frozen 4f shell overstates the lanthanides' contraction. In our r²SCAN tests against measured cells, insulators' volumes were typically 2% too large with Pr or Nd and 1 to 2% too small with Dy to Tm, against 0.5% too large with Y, La or Lu. Tb's filled 4f level can really lie above the anions' bands, and narrow the gap greatly. Tb₂O₃'s measured optical gap is 3.8 eV (quoted by Gillen et al., arXiv:1208.0503), while in our test HSE06 gave 5.1 with Tb's 4f shell frozen.", "The gap in r²SCAN+rVV10 is usually too narrow, unless a real 4f level lies inside it."], "structure": {"cell": {"a": 8.231, "b": 9.695, "c": 9.79, "alpha": 101.66, "beta": 108.87, "gamma": 101.38}, "sites": [["N", "2i", 0.1344, 0.3326, 0.0051], ["N", "2i", 0.2678, 0.0587, 0.3441], ["H", "2i", 0.0557, 0.1208, 0.0129], ["H", "2i", 0.1467, 0.0188, 0.4917], ["H", "2i", 0.2064, 0.5398, 0.9819], ["H", "2i", 0.2173, 0.6457, 0.2163], ["H", "2i", 0.2541, 0.5975, 0.6902], ["H", "2i", 0.279, 0.7645, 0.774], ["H", "2i", 0.3498, 0.8216, 0.0944], ["H", "2i", 0.3773, 0.4653, 0.8216], ["H", "2i", 0.3788, 0.2035, 0.752], ["H", "2i", 0.3832, 0.0885, 0.1908], ["Tb", "2i", 0.0967, 0.3487, 0.3299], ["C", "2i", 0.0804, 0.7167, 0.429], ["C", "2i", 0.1324, 0.1901, 0.9685], ["C", "2i", 0.1726, 0.818, 0.3621], ["C", "2i", 0.191, 0.9671, 0.4073], ["C", "2i", 0.2075, 0.9805, 0.8344], ["C", "2i", 0.2204, 0.1413, 0.8783], ["C", "2i", 0.2207, 0.4306, 0.9532], ["C", "2i", 0.233, 0.7625, 0.2511], ["C", "2i", 0.311, 0.3859, 0.8637], ["C", "2i", 0.3125, 0.2407, 0.8254], ["C", "2i", 0.306, 0.8585, 0.1848], ["C", "2i", 0.3232, 0.0062, 0.2332], ["C", "2i", 0.4879, 0.5059, 0.576], ["O", "2i", 0.01, 0.7704, 0.5151], ["O", "2i", 0.0452, 0.3749, 0.0873], ["O", "2i", 0.0652, 0.8931, 0.8256], ["O", "2i", 0.0778, 0.5842, 0.3932], ["O", "2i", 0.2146, 0.6603, 0.7567], ["O", "2i", 0.2911, 0.2, 0.3898], ["O", "2i", 0.329, 0.4755, 0.5696], ["O", "2i", 0.3351, 0.9455, 0.8093], ["O", "2i", 0.3737, 0.4555, 0.3076]], "relaxed_in": "r²SCAN+rVV10", "before_relaxation": {"source": "a measured one from the Crystallography Open Database", "space_group": "P-1", "cell": {"a": 8.295, "b": 9.747, "c": 9.887, "alpha": 101.51, "beta": 108.67, "gamma": 101.02}, "sites": [["N", "2i", 0.1339, 0.3307, 0.0064], ["N", "2i", 0.2694, 0.0552, 0.3457], ["H", "2i", 0.0709, 0.1237, 0.0056], ["H", "2i", 0.1485, 0.0011, 0.4784], ["H", "2i", 0.2158, 0.5252, 0.9802], ["H", "2i", 0.2256, 0.6636, 0.2224], ["H", "2i", 0.233, 0.5982, 0.6938], ["H", "2i", 0.2735, 0.7447, 0.766], ["H", "2i", 0.3462, 0.8237, 0.1122], ["H", "2i", 0.3662, 0.4527, 0.8322], ["H", "2i", 0.3677, 0.211, 0.7654], ["H", "2i", 0.3807, 0.07, 0.1976], ["Tb", "2i", 0.0997, 0.3465, 0.3324], ["C", "2i", 0.08, 0.7145, 0.4265], ["C", "2i", 0.131, 0.1893, 0.9697], ["C", "2i", 0.1714, 0.816, 0.3609], ["C", "2i", 0.1905, 0.9644, 0.4062], ["C", "2i", 0.2035, 0.9809, 0.8338], ["C", "2i", 0.2168, 0.1415, 0.879], ["C", "2i", 0.2179, 0.4285, 0.9552], ["C", "2i", 0.234, 0.7623, 0.2519], ["C", "2i", 0.3065, 0.3848, 0.866], ["C", "2i", 0.3079, 0.2409, 0.8259], ["C", "2i", 0.3088, 0.8582, 0.1883], ["C", "2i", 0.3276, 0.0052, 0.2384], ["C", "2i", 0.4878, 0.5069, 0.5755], ["O", "2i", 0.008, 0.768, 0.5116], ["O", "2i", 0.0452, 0.3729, 0.091], ["O", "2i", 0.0606, 0.8943, 0.8202], ["O", "2i", 0.0794, 0.5833, 0.3923], ["O", "2i", 0.211, 0.6597, 0.7539], ["O", "2i", 0.2911, 0.1967, 0.3929], ["O", "2i", 0.3308, 0.4741, 0.5693], ["O", "2i", 0.332, 0.9469, 0.8102], ["O", "2i", 0.3742, 0.4533, 0.3094]]}}, "values": {"formation_energy_eV_per_atom": -0.673, "energy_above_hull_meV_per_atom": 280, "band_gap_eV": 3.44, "gap_is_direct": false, "least_direct_gap_eV": 3.48, "density_g_per_cm3": 2.38, "volume_Å3_per_atom": 9.92, "magnetic_order_without_4f_moments": "none", "covalent_groups_of_non_metals_per_formula_unit": {"C6H4NO3": 4, "H2O": 2, "C2O4": 1}, "dimensions_of_bonding": 3, "is_polar": false, "nearest_neighbours_Å": {"H–O": 0.98, "H–C": 1.08, "C–O": 1.25, "N–O": 1.31, "C–C": 1.38, "Tb–O": 2.29}, "neighbours": {"N1 and N2": "1 O at 1.31 Å and 2 C at 1.35 Å", "H1, H2, H3, H4, H7, H8, H9 and H10": "1 C at 1.08 Å", "H5": "1 O at 0.98 Å, facing 1 O at 1.84 Å (O–H···O 178°)", "H6": "1 O at 1.00 Å, facing 1 O at 1.66 Å (O–H···O 164°)", "Tb": "8 O at 2.29 to 2.41 Å", "C1, C5 and C13": "2 O at 1.25 to 1.27 Å (125 to 126° apart) and 1 C at 1.50 to 1.55 Å", "C2, C4, C7 and C12": "1 H at 1.08 Å, 1 N at 1.35 Å and 1 C at 1.38 to 1.39 Å (N–C–C 120 to 121°)", "C3 and C6": "3 C at 1.38 to 1.50 Å", "C8, C9, C10 and C11": "1 H at 1.08 Å and 2 C at 1.38 to 1.39 Å (C–C–C 119 to 120°)", "O1, O3, O4, O7 and O9": "1 C at 1.25 to 1.27 Å and 1 Tb at 2.29 to 2.41 Å", "O2 and O6": "1 N at 1.31 Å and 1 Tb at 2.35 to 2.37 Å", "O5": "2 H at 0.98 and 1.00 Å (108° apart) and 1 Tb at 2.40 Å", "O8": "1 C at 1.25 Å"}, "lowest_mixture_of_other_formulas": [{"formula": "NH4HCO3", "space_group": "Pccn", "share_of_atoms": 0.429, "formation_energy_eV_per_atom": -0.965, "structure_is_from": "the Materials Project"}, {"formula": "C", "share_of_atoms": 0.293}, {"formula": "Tb(CO3)(OH)", "space_group": "P2_12_12_1", "share_of_atoms": 0.2, "formation_energy_eV_per_atom": -2.409, "structure_is_by_analogy": true}, {"formula": "NH4CH2O2N", "space_group": "Ibam", "share_of_atoms": 0.079, "formation_energy_eV_per_atom": -0.731, "structure_is_from": "the Materials Project"}], "energy_above_that_mixture_meV_per_atom": 280}, "measured": ["Measured at 102 K: a = 8.295 Å, b = 9.747 Å, c = 9.887 Å, α = 101.51°, β = 108.67° and γ = 101.02° (Yu et al., Dalton transactions, 2015; COD 7033684). The relaxed volume is 2.7% smaller. In the measured cell, the relaxed fractional coordinates put every atom but H within 0.06 Å of its measured place, and every H within 0.21 Å. A measured place of H is often rough, above all where it was found with X-rays, which hardly see H and put it too near the atom that it is bonded to."], "notes_on_the_results": {"notes": ["DFT reaches this structure both by itself and after a learned potential has taken the relaxation's first steps. No distortion of lower symmetry was looked for, except any that an order of spins or orbitals brings, so the crystal may be unstable against one.", "The formation energy is relative to N₂ molecules, H₂ molecules, hcp Tb (taken without spin, though weak 5d moments would lower that metal by about 20 meV per atom in r²SCAN with 4f frozen), graphite and O₂ molecules.", "No moments survive from a start with parallel spins.", "The band gap is indirect, from a point near k = (0.33, −0.17, 0.17) to the zone-boundary point k = (0.5, −0.5, 0). At their nearest, the two edges' k-points lie 0.27 Å⁻¹ apart. The least direct gap lies at a point near k = (0.4, −0.48, 0.1). Here k is in the reciprocal axes of the conventional cell."]}, "run_times": {"relaxation_and_ground_state": ["The learned potential PET-OMat, first guess at the structure, which DFT may not use (70 atoms): 33 s on 4 vCPUs (AMD EPYC).", "Our DFT code, r²SCAN+rVV10 single point, 3 runs (70 atoms): from 18 s (12 k-points, spin-polarised) to 25 s (72 k-points) on 16 vCPUs (AMD EPYC), summing to 64 s.", "Our DFT code, r²SCAN+rVV10 relaxation, 3 runs (70 atoms): from 16 s (18 k-points, 2 steps) to 38 s (12 k-points, 11 steps) on 16 vCPUs (AMD EPYC), summing to 82 s.", "Our DFT code, r²SCAN+rVV10 single point with band energies, 2 runs (70 atoms, 18 k-points): 32 s (bands at 59 k-points) and 35 s (bands at 70 k-points) on 16 vCPUs (AMD EPYC).", "Together these used 59 vCPU-minutes."]}}